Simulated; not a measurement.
{"formula": "NaLiMnCl4", "space_group": "Imma", "property": "refractive index and optical absorption", "method": {"name": "r²SCAN+U by independent particles, moved to HSE06's gap, without excitons, local fields, phonons or spin–orbit coupling", "program": "dft", "known_error": "We have no test on magnets, and in our tests on 54 other crystals with direct gaps over 1.2 eV, it missed the refractive index measured below the gap by 3% on average."}, "notes": ["In a magnet one shift for all transitions is crude, and those within an ion's own shell, which colour many such crystals, are missing.", "The onsets share the error of HSE06's gap. We have no test on such salts of divalent manganese, and in our tests on ten ionic halides without moments, to which it gave 4 to 6 eV, HSE06 was 1.1 to 2.6 eV narrower than the measured band gap.", "The remaining notes are on the crystal's structure and ground state.", "In our tests on five chlorides and bromides, the gap in r²SCAN with a U was up to 1.5 eV too narrow.", "r²SCAN+U can choose the wrong magnetic order, or give one to a crystal that really has none."], "structure": {"cell": {"a": 7.601, "b": 7.638, "c": 10.832}, "sites": [["Na", "4c", 0.25, 0.25, 0.25], ["Li", "4e", 0, 0.25, 0.6396], ["Mn", "4a", 0, 0, 0], ["Cl", "8h", 0, 0.0007, 0.7689], ["Cl", "8i", 0.2338, 0.25, 0.9963]], "relaxed_in": "r²SCAN+U (U = 1.7 eV on Mn)", "starting_structure": "a calculated one from the Alexandria database"}, "values": {"refractive_index_at_long_wavelengths": 1.67, "electronic_permittivity": 2.79, "refractive_index_at_589_nm": 1.69, "refractive_index_at_589_nm_by_polarisation": {"along a": 1.68, "along b": 1.7, "along c": 1.7}, "birefringence_at_long_wavelengths": 0.018, "birefringence_at_589_nm": 0.019, "abbe_number": 45, "onset_of_direct_absorption_at_1_per_μm_eV": 5.98, "onset_above_band_gap_eV": 0.75, "onset_of_direct_absorption_at_10_per_μm_eV": 6.73, "direct_absorption_at_589_nm_per_μm": 0, "efficiency_of_an_ideal_solar_cell_0.5_μm_thick_by_direct_absorption_percent": 0.0}, "ground_state": {"method": "r²SCAN+U", "program": "dft", "energy_above_hull_meV_per_atom": 15, "magnetic_order": "antiferromagnetic"}, "notes_on_the_results": {"notes": ["Every transition is moved up by 0.81 eV, which makes the least direct gap 5.28 eV, as in HSE06. The band gap in HSE06 is 5.22 eV, and without phonons nothing is absorbed between the two.", "The transition across r²SCAN+U's least direct gap is forbidden or nearly so: its Kane energy 2|p|²/m is under 0.01 eV. The first transition at that point whose mean Kane energy is 1 eV or more lies 1.28 eV higher.", "Direct absorption that is under 1 per μm, but can still matter in a thick piece, begins at the least direct gap of 5.28 eV.", "Some polarisation reaches 1 per μm at 5.95 eV, and at 6.15 eV all of them do, a spread of 0.20 eV. By axis, it is first reached at 6.15 eV along a, 6.10 eV along b and 5.95 eV along c.", "Up to 12 eV, the mean ε₂, smoothed by 0.1 eV, has peaks of 2.9 at 8.5 eV and 4.1 at 10.4 eV."]}, "run_times": {"this_property": ["HSE06 single point with band energies (28 atoms, 8 k-points, bands at 5 k-points, spin-polarised): 39 s on 16 vCPUs (Intel Xeon).", "r²SCAN+U single point with independent-particle optics (28 atoms, 64 k-points, 247 bands, k·p interpolation between the k-points, spin-polarised): 2.2 min on 16 vCPUs (Intel Xeon).", "r²SCAN+U single point with independent-particle optics (28 atoms, 64 k-points, 1 k-point for the optics, 80 empty bands, spin-polarised): 43 s on 16 vCPUs (Intel Xeon).", "Together these used 57 vCPU-minutes."]}}